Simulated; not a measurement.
{"formula": "HfZrMnRu", "space_group": "P4mm", "property": "orbital make-up of the electronic states", "method": {"name": "r²SCAN, with Löwdin's projections of the states", "program": "our DFT code", "known_error": "In our tests on 61 crystals, our DFT code and VASP agreed within 0.05 eV on a centre and 1 point on a share nine times in ten, but another choice of orbitals often changes a share by 10 to 60% of itself, and typically moves a centre by 0.1 eV, or by 0.3 for an early metal's d and 0.7 for a metal's p."}, "notes": ["Our DFT code projects the states on free atoms' orbitals, made orthogonal by Löwdin's method, and our own script averages over energy, so counts and shares are approximate.", "A shell's centre is the mean energy of the middle 80% of its filled states, over all its element's atoms, and its marks are the means around their 10% and 90% points. Its count includes its share of the bonds, so a formally empty shell has one too.", "Energies are from the Fermi level, and states are counted down to −12 eV, or −17 for Hf 5d and Zr 4d. A shell may have gaps between its marks, so its centre is a mean and needn't be a level. Weight in a distant band can pull a mark far out, and the centre too.", "Densities of states are of both spins, and are converged to about 5%, except beside narrow peaks and in dips. Those at the Fermi level are averaged over about 0.1 eV, so beside a steep edge they take in its tail.", "The rest of the states lies in shells that aren't named, such as most elements' outer s, or in no orbital, as between the atoms. Most metals' empty p shells aren't projected on, so their neighbours' counts and shares take in part of that weight.", "These states are calculated without spin–orbit coupling, which would split Hf 5d.", "The remaining notes are on the crystal's structure and ground state.", "r²SCAN can give a metal moments that are too large, or that the real one lacks, and can choose the wrong order."], "structure": {"cell": {"a": 3.222, "c": 6.735}, "sites": [["Hf", "1a", 0, 0, 0], ["Zr", "1a", 0, 0, 0.5151], ["Mn", "1b", 0.5, 0.5, 0.2545], ["Ru", "1b", 0.5, 0.5, 0.7624]], "relaxed_in": "r²SCAN", "starting_structure": "a calculated one from the Alexandria database"}, "values": {"filled_shells": {"Hf 5d": {"electrons_per_atom": 3.0, "centre_eV": -2.45, "lower_mark_eV": -4.2, "upper_mark_eV": -0.5}, "Zr 4d": {"electrons_per_atom": 3.1, "centre_eV": -2.32, "lower_mark_eV": -4.1, "upper_mark_eV": -0.5}, "Mn 3d": {"electrons_per_atom": 5.7, "centre_eV": -2.33, "lower_mark_eV": -3.5, "upper_mark_eV": -0.6}, "Ru 4d": {"electrons_per_atom": 7.4, "centre_eV": -2.71, "lower_mark_eV": -4.1, "upper_mark_eV": -1.4}}, "states_at_the_fermi_level_per_eV_per_atom": 0.74, "mean_states_per_eV_per_atom_in_ranges_from_the_fermi_level": {"−1.5 to 0 eV": 0.79, "−0.3 to 0 eV": 0.85, "0 to 0.3 eV": 0.73, "0 to 1.5 eV": 0.8}, "shares_at_the_fermi_level_percent": {"Mn 3d": 29, "Zr 4d": 20, "Hf 5d": 19, "Ru 4d": 14, "the rest": 18}, "states_at_the_fermi_level_per_eV_per_atom_of_its_element": {"Hf 5d": 0.56, "Zr 4d": 0.58, "Mn 3d": 0.88, "Ru 4d": 0.42}}, "ground_state": {"method": "r²SCAN", "program": "our DFT code", "energy_above_hull_meV_per_atom": 112, "magnetic_order": "ferromagnetic"}, "notes_on_the_results": {"notes": ["Within 1.5 eV of the Fermi level the density of states, per eV and atom and averaged over about 0.1 eV, is highest (1.22) at −1.40 eV. Within 1.5 eV of the Fermi level it is lowest (0.50) at −0.90 eV."]}, "run_times": {"this_property": ["Our DFT code, r²SCAN single point with density of states (4 atoms, 726 k-points, 4,000-point k-mesh for the density of states, spin-polarised): 2.5 min on 4 vCPUs (AMD EPYC)."]}}